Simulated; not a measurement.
{"formula": "Tl2ZnSnTe4", "space_group": "I-42m", "property": "electric field gradients and quadrupole couplings", "method": {"name": "r²SCAN+rVV10", "program": "dft", "known_error": "In our tests on 74 crystals, 83 quadrupole couplings of various elements lay typically 10% from the measured ones, and within 25% four times in five, though small ones can be far off."}, "notes": ["The gradients are for atoms at rest. Vzz is the tensor's principal value of largest size. A coupling is the size of eQVzz/h, for the isotope's tabulated quadrupole moment Q (Stone, IAEA, INDC(NDS)-0833, 2021).", "Spin–orbit coupling is left out, which can move the gradients at and beside Tl, Sn and Te. In our tests it moved some heavy elements' by next to nothing, and Bi's in Bi₂Se₃ by over half.", "We haven't compared a gradient at Tl with measurement, so the known error doesn't cover it.", "The remaining notes are on the crystal's structure and ground state.", "Without spin–orbit coupling, a narrow gap in r²SCAN+rVV10 of a compound of Sb, Te, Hg or Tl can be too wide as well as too narrow."], "structure": {"cell": {"a": 8.506, "c": 6.977}, "sites": [["Tl", "4c", 0, 0.5, 0], ["Zn", "2a", 0, 0, 0], ["Sn", "2b", 0, 0, 0.5], ["Te", "8i", 0.1751, 0.1751, 0.2411]], "relaxed_in": "r²SCAN+rVV10", "starting_structure": "a calculated one, made by putting other elements into a structure from the Materials Project or the Crystallography Open Database and relaxing it with the learned potential PET-OMat"}, "values": {"sites": {"Tl": {"Vzz_1e21_V_per_m2": 2.76, "asymmetry": 0.21}, "Zn": {"Vzz_1e21_V_per_m2": -0.053, "asymmetry": 0.0, "Vzz_axis": "along c", "isotope": "67Zn", "quadrupole_coupling_size_MHz": 0.157, "highest_NQR_line_MHz": 0.047}, "Sn": {"Vzz_1e21_V_per_m2": -0.31, "asymmetry": 0.0}, "Te": {"Vzz_1e21_V_per_m2": 40.3, "asymmetry": 0.4}}}, "ground_state": {"method": "r²SCAN+rVV10", "program": "dft", "energy_above_hull_meV_per_atom": 0, "magnetic_order": "none"}, "run_times": {"this_property": ["r²SCAN+rVV10 single point with electric field gradients (8 atoms, 144 k-points): 26 s on 4 vCPUs (Intel Xeon)."]}}